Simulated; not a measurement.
{"material": "perovskite BaTiO₃ with 1 N for O and 1 F for O in 8 formula units, in the lowest arrangement found, stress-free", "wanted": "its permittivity, soft modes and gap, as a capacitor's dielectric", "series": ["perovskite ATiO₃ with 1 N for O and 1 F for O in 8 formula units, in the lowest arrangement found, stress-free: A changes", "perovskite BaMO₃ with 1 N for O and 1 F for O in 8 formula units, in the lowest arrangement found, stress-free: M changes"], "method": "Plane-wave PAW DFT in VASP 6.6.1 (a patched build, r10), at 0 K and without spin, in a neutral periodic cell, Ba₈Ti₈O₂₂NF. It has a cutoff of 600 eV, mostly the GW potentials, a correction for Pulay stress, and 8 k-points, moved a quarter of a step off Γ. The learned potential PET-MAD relaxed all 7 distinct arrangements of the added and missing atoms. It then searched for distortions from 188 shaken starts, and PBEsol relaxed its lowest 3 minima and went on from the lowest. The arrangements had two searches, of which the second and longer favoured symmetric ones, and replaced the first only if PBEsol put it 3 meV per formula unit lower. Each functional relaxed the atoms and the lattice itself, and went on downhill wherever a vibration at Γ was unstable, alone or with a strain, whose stiffness was taken from the learned potential. So only distortions with this cell's period were tried. Force constants are by central differences: along all 117 directions in PBEsol, and along the soft and polar ones (14 in r²SCAN+rVV10 and 21 in the LDA) in the others, with PBEsol's between the rest. Optical permittivities and Born charges are by perturbation theory, which VASP doesn't have for meta-GGAs. So each permittivity that is labelled r²SCAN+rVV10 has that functional's structure and forces, but PBEsol's optical part and Born charges on that structure. For fields of 1 MV/cm, the atoms are relaxed at fixed strain under the field's forces on their zero-field Born charges, with the symmetry that the field leaves. Gaps are on a finer mesh through Γ. A hybrid's is for the r²SCAN+rVV10 structure, as PBEsol's gap there plus the hybrid's change from it on a coarse mesh. The dielectric-dependent hybrid is PBE0 with its share of exact exchange set to 1 over PBEsol's mean optical permittivity there.", "definitions": "Permittivities are relative and at fixed strain, for one domain with classical ions at 0 K, and have no part from moving walls, hopping defects or carriers. a, b and c are the conventional axes of the ideal perovskite structure, as this cell deforms them. Where it shears them, values along a, b and c are along the three perpendicular directions that lie nearest to them. A mean is a third of the trace. A numerical range is for every force constant being 0.1 eV/Å² stiffer or softer, and a permittivity is given as over a value where a direction that carries a dipole is too flat to resolve. The permittivity between two fields is the change in electric displacement over the change in field, each applied to the relaxed cell. An axis's soft mode is the lowest transverse vibration that gives at least a tenth of the ions' permittivity along it, or else the one that gives most. Where several give about a tenth, a slight change in the forces can change which that is. A negative frequency is an imaginary one. A polar distortion is one that allows a polarisation which the ions on their ideal sites wouldn't, and may be only a dopant's off-centring. Shifts are from the nearest ideal sites, less the anions' mean shift. Their polarisation has no part from the electrons, and includes that of the atoms that move around a dopant or vacancy, which isn't ferroelectricity. Space groups hold within 0.012 Å, and coordinations are Hoppe's effective ones. A cell's framework is the bonds of the cations on Ti's sites, up to 1.3 times each one's mean length. The cell counts as its phase while it keeps most of the ideal framework's bonds, gains few others, and keeps roughly its shape, so it may be tilted, distorted, or rebuilt around a dopant.", "known_errors": ["Against measurements, where the first method is judged by marks that were set beforehand. In these checks alone, a cell with any polar distortion counts as having a 1/ε of 0, since none of the measured crystals is ferroelectric.", "1/ε of titanates and KTaO₃ at room temperature, in r²SCAN+rVV10, PBEsol and the LDA: 5 values are off by a mean 46%, 61% and 32%, or with signs −43%, −61% and −12% (mark 20%). That misses. Scored again afterwards, with each polar cell's own permittivity: 5 values are off by a mean 36%, 42% and 32%, or with signs −33%, −41% and −12%.", "1/ε of rutile, titanates and BaZrO₃ under 50 K, in r²SCAN+rVV10, PBEsol and the LDA: 6 values are off by a mean 32%, 49% and 31%, or with signs −27%, −49% and −2.7% (mark 20%). That misses.", "1/ε between undoped oxides or their axes, in r²SCAN+rVV10, PBEsol and the LDA: 20 changes are off by 23%, 24% and 26% of their mean size (mark 50%); the sign is right in 20, 20 and 20 of 20 (mark 80%). That passes. Scored again afterwards, with each polar cell's own permittivity: 20 changes are off by 24%, 26% and 26% of their mean size; the sign is right in 20, 19 and 20 of 20.", "1/ε with doping or alloying, in rutile, perovskites and MgO, where Al in rutile has only a sign, in r²SCAN+rVV10, PBEsol and the LDA: 7 changes are off by 132%, 122% and 136% of their mean size (mark 50%); the sign is right in 8, 5 and 7 of 10 (mark 80%). That misses. Scored again afterwards, with each polar cell's own permittivity: 7 changes are off by 62%, 72% and 63% of their mean size; the sign is right in 8, 6 and 7 of 10.", "Whether a crystal, alloy or strained film is ferroelectric when cold, in r²SCAN+rVV10, PBEsol and the LDA: it's right in 17, 15 and 17 of 19 (mark 80%). That passes.", "SrTiO₃'s permittivity between ±1 MV/cm at room temperature, from a fit that is probably extrapolated, and which of two directions in rutile a field lowers more, in r²SCAN+rVV10, PBEsol and the LDA: 1 value is off by 39%, 54% and 17%, or with signs 39%, 54% and 17% (mark 30%); the sign is right in 1, 1 and 1 of 1 (mark 100%). That misses.", "Undoped oxides' soft modes at room temperature, in r²SCAN+rVV10, PBEsol and the LDA: 11 values are off by a mean 17%, 27% and 15%, or with signs −14%, −27% and −9% (mark 15%). That misses.", "Undoped oxides' lattice constants at room temperature, in r²SCAN+rVV10, PBEsol and the LDA: 12 values are off by a mean 0.2%, 0.3% and 1.2%, or with signs −0.2%, −0.3% and −1.2% (mark 0.5%). That passes.", "Undoped oxides' optical permittivity, which for the first method is PBEsol's on its structure, in r²SCAN+rVV10, PBEsol and the LDA: 7 values are off by a mean 15%, 16% and 15%, or with signs 15%, 16% and 15% (mark 10%). That misses.", "Undoped oxides' gaps, mostly optical ones, in HSE06, the dielectric-dependent hybrid, r²SCAN+rVV10, PBEsol and the LDA: 18 values are off by a mean 8%, 6%, 29%, 42% and 40%, or with signs −2.6%, 3.0%, −29%, −42% and −40% (mark 10%); 11 changes are off by 38%, 20%, 38%, 48% and 43% of their mean size (mark 50%); the sign is right in 10, 11, 10, 9 and 10 of 11 (mark 80%). That passes.", "A ferroelectric cell's permittivity is that of one frozen domain. So a dopant or strain that makes it more polar can lower it here, and yet raise it at room temperature, by bringing the Curie point nearer. No such permittivity has a check against measurements.", "A finer k-mesh moved a soft mode's force constant by up to 0.1 eV/Å² in rutile, anatase and SrTiO₃, which is about 3% of a permittivity of 100, and 30% of one of 1,000. Equivalent axes can differ by as much. Four cases were repeated whole on finer meshes, which moved their gaps by under 1%.", "In the first 63 repeats in Quantum ESPRESSO, with other potentials, PBEsol's 1/ε differed by a median 3%. Soft crystals differed more: KTaO₃'s permittivity was about 330 here and 2,500 there, and BaO's 109 and 75.", "A doped cell is one arrangement, and not an average over them. So the arrangement, and the cell's shape, can decide the sign of a change, and of a trend with the share.", "The learned potential slightly favours polar forms. Of the first 135 cells that were searched again from another seed, two ended lower, by 1 and 4 meV per formula unit. "], "doubts": ["Some of these results are doubtful; see the notes after them."], "static_permittivity_along_a_b_c": {"r²SCAN+rVV10": [28.0, 126, 126], "PBEsol": [30.4, 164, 164], "LDA": [33.9, 840, 840]}, "mean_static_permittivity": {"r²SCAN+rVV10": 93.4, "PBEsol": 119, "LDA": 570}, "principal_static_permittivities": {"r²SCAN+rVV10": [26.2, 101, 153], "PBEsol": [28.7, 132, 196], "LDA": [32.5, 840, 850]}, "optical_permittivity_along_a_b_c": {"PBEsol on the r²SCAN+rVV10 structure": [5.72, 6.13, 6.13], "PBEsol": [5.77, 6.19, 6.19], "LDA": [5.97, 6.43, 6.43]}, "along c (the most polarisable axis in PBEsol)": {"static_permittivity's_numerical_range": {"r²SCAN+rVV10": [120, 133], "PBEsol": [153, 175], "LDA": [640, 1260]}, "permittivity_between_fields_of_±1_MV_per_cm": {"r²SCAN+rVV10": 219, "PBEsol": 217, "LDA": 184}, "polarisation_gained_in_each_field_uC_per_cm2": {"r²SCAN+rVV10": [31.87, 6.79], "PBEsol": [30.4, 7.8], "LDA": [13.24, 19.23]}, "energy_stored_in_each_field_J_per_cm3": {"r²SCAN+rVV10": [4.21, 2.95], "PBEsol": [4.34, 3.3], "LDA": [4.56, 4.83]}}, "soft_mode_along_a_b_c_per_cm": {"r²SCAN+rVV10": [162, 100, 100], "PBEsol": [156, 93, 93], "LDA": [167, 52, 52]}, "its_share_of_the_ions'_permittivity": {"r²SCAN+rVV10": [0.15, 0.11, 0.11], "PBEsol": [0.11, 0.17, 0.17], "LDA": [0.31, 0.49, 0.49]}, "the_cell's_lowest_and_highest_optical_vibration_per_cm": {"PBEsol": [93, 883]}, "gap_eV": {"r²SCAN+rVV10": 2.3, "PBEsol": 1.9, "LDA": 1.7, "HSE06": 3.31, "dielectric-dependent hybrid": 3.35}, "dielectric-dependent_hybrid's_share_of_exact_exchange": 0.167, "space_group": {"r²SCAN+rVV10": "Cm, with a polar distortion", "PBEsol": "Cm, with a polar distortion", "LDA": "Cm, with a polar distortion"}, "a_b_c_A": {"r²SCAN+rVV10": [4.088, 3.976, 3.976], "PBEsol": [4.074, 3.961, 3.961], "LDA": [4.018, 3.926, 3.926]}, "angles_deg": {"r²SCAN+rVV10": [90.0, 89.9, 90.1], "PBEsol": [90.0, 89.9, 90.1], "LDA": [90.0, 90.0, 90.0]}, "volume_per_formula_unit_A3": {"r²SCAN+rVV10": 64.62, "PBEsol": 63.9, "LDA": 61.92}, "mean_polar_shift_of_Ti_along_a_b_c_A": {"r²SCAN+rVV10": [-0.126, 0.06, -0.06], "PBEsol": [-0.125, 0.053, -0.053], "LDA": [-0.105, -0.013, 0.013]}, "polarisation_of_the_ions'_shifts_by_formal_charges_uC_per_cm2": {"r²SCAN+rVV10": 19.4, "PBEsol": 19.0, "LDA": 14.3}, "mean_angle_at_the_anions_that_join_octahedra_deg": {"r²SCAN+rVV10": 173.0, "PBEsol": 173.2, "LDA": 175.0}, "what_explains_them_in_r²SCAN+rVV10": {"by_element": {"Ba": {"mean_bond_A": 2.834, "shortest_bond_A": 2.746, "coordination": 11.9, "largest_shift_A": 0.11, "mean_PBEsol_born_charge_along_a_b_c_e": [2.86, 2.75, 2.75]}, "Ti": {"mean_bond_A": 1.957, "shortest_bond_A": 1.836, "coordination": 5.2, "largest_shift_A": 0.25, "mean_PBEsol_born_charge_along_a_b_c_e": [5.53, 6.52, 6.52]}, "O": {"largest_shift_A": 0.07, "mean_PBEsol_born_charge_along_a_b_c_e": [-2.66, -3.22, -3.22]}, "N": {"largest_shift_A": 0.05, "mean_PBEsol_born_charge_along_a_b_c_e": [-6.09, -1.98, -1.98]}, "F": {"largest_shift_A": 0.03, "mean_PBEsol_born_charge_along_a_b_c_e": [-2.58, -1.47, -1.47]}}, "framework's_bonds": {"ideal": 48, "lost": 0, "new": 0}, "valence_edge": {"over_the_mean_potential_at_the_oxygen_cores_eV": 122.33, "elements'_shares": {"O": 0.61, "N": 0.3, "Ti": 0.05}}, "conduction_edge": {"over_the_mean_potential_at_the_oxygen_cores_eV": 124.64, "elements'_shares": {"Ti": 0.93, "O": 0.05}}}, "changes": {"from": "perovskite BaTiO₃, stress-free", "1000 over the mean static permittivity": {"r²SCAN+rVV10": -9.8, "PBEsol": -9.5, "LDA": -9.5, "methods_agree_on_the_sign": "yes"}, "the permittivity between fields of ±1 MV/cm along the most polarisable axis": {"r²SCAN+rVV10": 165.6, "PBEsol": 150.6, "LDA": -75.0, "methods_agree_on_the_sign": "no"}, "the gap, in eV": {"r²SCAN+rVV10": -0.45, "PBEsol": -0.42, "LDA": -0.43, "HSE06": -0.56, "dielectric-dependent hybrid": -0.53, "methods_agree_on_the_sign": "yes"}}, "r²SCAN+rVV10_structure": {"cell_A": [[8.175, -0.009, 0.008], [-0.009, 7.952, -0.003], [0.009, -0.003, 7.952]], "fractional_positions": {"Ba": "0.9963 0.0053 0.9947; 0.9959 0.0054 0.5015; 0.9959 0.4985 0.9946; 0.9955 0.4985 0.5015; 0.4958 0.9998 0.0002; 0.4956 0.0005 0.4973; 0.4956 0.5027 0.9995; 0.4955 0.5023 0.4977", "Ti": "0.2366 0.2545 0.2436; 0.2389 0.2563 0.7437; 0.2257 0.7543 0.2457; 0.2366 0.7564 0.7455; 0.7346 0.2543 0.2438; 0.7347 0.2558 0.7442; 0.7741 0.7543 0.2457; 0.7346 0.7562 0.7457", "O": "0.2550 0.2480 0.0042; 0.0116 0.2494 0.2512; 0.2550 0.9969 0.2523; 0.2554 0.2480 0.5046; 0.0127 0.2491 0.7509; 0.2550 0.9958 0.7520; 0.2550 0.7477 0.0031; 0.2550 0.4969 0.2523; 0.2550 0.7477 0.5031; 0.0116 0.7488 0.7506; 0.2554 0.4954 0.7520; 0.7533 0.2480 0.0039; 0.5101 0.2492 0.2512; 0.7492 0.9972 0.2523; 0.7530 0.2480 0.5048; 0.5100 0.2485 0.7515; 0.7533 0.9961 0.7520; 0.7492 0.7477 0.0028; 0.7492 0.4965 0.2523; 0.7492 0.7477 0.5035; 0.5101 0.7488 0.7508; 0.7530 0.4952 0.7520", "N": "0.0004 0.7501 0.2499", "F": "0.5018 0.7483 0.2517"}}, "notes_on_the_results": {"doubts": ["In the LDA a vibration that carries a dipole is so soft that the static permittivity along c (the most polarisable axis in PBEsol) is uncertain by more than 20%.", "The functionals differ more than twofold on the static permittivity along c (the most polarisable axis in PBEsol).", "In r²SCAN+rVV10, PBEsol and the LDA a field of 1 MV/cm seems to switch the cell to another polarisation or form, which may even lie slightly lower, so the permittivity between the fields includes that jump, and may not be reversible.", "In r²SCAN+rVV10, PBEsol and the LDA the cell is polar, so its permittivity may be a frozen ferroelectric's, and far from that at room temperature."]}, "run_times": ["a search with the learned potential PET-MAD (40 atoms): 363 s on 16 vCPUs (AMD EPYC).", "a search with the learned potential PET-MAD (40 atoms): 387 s on 32 vCPUs (AMD EPYC).", "PBEsol relaxation in VASP, 6 runs (40 atoms): 304 to 1,317 s each on 32 vCPUs (AMD EPYC, Intel Xeon).", "PBEsol forces on displaced atoms in VASP, 8 runs (40 atoms): 1,824 to 2,581 s each on 32 vCPUs (AMD EPYC).", "r²SCAN+rVV10 relaxation in VASP, 2 runs (40 atoms): 808 to 1,850 s each on 32 vCPUs (AMD EPYC).", "PBEsol permittivity and Born charges by perturbation theory in VASP, 2 runs (40 atoms): 2,915 to 3,489 s each on 32 vCPUs (AMD EPYC).", "r²SCAN+rVV10 forces on displaced atoms in VASP, 5 runs (40 atoms): 1,067 to 2,021 s each on 32 vCPUs (AMD EPYC).", "r²SCAN+rVV10 relaxation under constant forces in VASP, 6 runs (40 atoms): 627 to 1,790 s each on 32 vCPUs (AMD EPYC).", "r²SCAN+rVV10 levels on a fine mesh in VASP (40 atoms): 959 s on 32 vCPUs (AMD EPYC).", "PBEsol relaxation under constant forces in VASP, 3 runs (40 atoms): 404 to 1,220 s each on 32 vCPUs (AMD EPYC).", "PBEsol levels on a fine mesh in VASP, 2 runs (40 atoms): 602 to 687 s each on 32 vCPUs (AMD EPYC).", "LDA relaxation in VASP, 2 runs (40 atoms): 705 to 1,367 s each on 32 vCPUs (Intel Xeon).", "LDA forces on displaced atoms in VASP, 2 runs (40 atoms): 1,308 to 2,102 s each on 32 vCPUs (AMD EPYC).", "LDA permittivity and Born charges by perturbation theory in VASP (40 atoms): 2,315 s on 32 vCPUs (AMD EPYC).", "LDA relaxation under constant forces in VASP, 3 runs (40 atoms): 324 to 1,228 s each on 32 vCPUs (AMD EPYC, Intel Xeon).", "LDA levels on a fine mesh in VASP (40 atoms): 408 s on 32 vCPUs (Intel Xeon).", "HSE06 single point in VASP (40 atoms): 1,010 s on 32 vCPUs (AMD EPYC).", "dielectric-dependent hybrid single point in VASP (40 atoms): 698 s on 32 vCPUs (AMD EPYC)."]}